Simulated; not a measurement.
{"formula": "Ba2Co(BO3)2", "space_group": "C2/m", "property": "Bader charges", "method": {"name": "r²SCAN+U (U = 2.3 eV on Co), with Bader's analysis of the density", "program": "our DFT code", "known_error": "In our tests on over 100 crystals, our DFT code's and VASP's mean charges of an element differed by 0.01 e in the median, and by about 0.3 e at most, in perchlorates, where our DFT code's match a calculation with all the electrons."}, "notes": ["A Bader charge is not an oxidation state: in a salt it's usually smaller, and in an alloy it also counts how the atoms share the space.", "Our own script averages the atoms' charges, and gives any maximum of the density on a bond between two like atoms of a non-metal or metalloid to those atoms.", "The remaining notes are on the crystal's structure and ground state.", "In our tests on oxides, the gap in r²SCAN with a U missed measured ones by 0.5 eV on average, and was about as often too wide as too narrow.", "r²SCAN+U can choose the wrong magnetic order, or give one to a crystal that really has none."], "structure": {"cell": {"a": 12.06, "b": 5.311, "c": 10.425, "beta": 118.07}, "sites": [["Ba", "4i", 0.0907, 0, 0.4031], ["Ba", "4i", 0.329, 0, 0.8512], ["Co", "4i", 0.3872, 0, 0.2014], ["B", "4i", 0.0914, 0, 0.9343], ["B", "4i", 0.3628, 0, 0.4255], ["O", "4i", 0.2047, 0, 0.0577], ["O", "4i", 0.3511, 0, 0.55], ["O", "8j", 0.034, 0.2263, 0.8705], ["O", "8j", 0.1334, 0.2793, 0.644]], "relaxed_in": "r²SCAN+U (U = 2.3 eV on Co)", "starting_structure": "a calculated one from the Open Quantum Materials Database"}, "values": {"mean_charges_e": {"Ba": 1.63, "Co": 1.38, "B": 2.39, "O": -1.57}, "mean_basin_volumes_Å3": {"Ba": 23.1, "Co": 9.9, "B": 1.6, "O": 14.6}}, "ground_state": {"method": "r²SCAN+U", "program": "our DFT code", "energy_above_hull_meV_per_atom": 0, "magnetic_order": "antiferromagnetic"}, "run_times": {"this_property": ["Our DFT code, r²SCAN+U single point with Bader charges (44 atoms, 72 k-points, spin-polarised): 4.5 min on 16 vCPUs (AMD EPYC)."]}}